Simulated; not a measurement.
{"formula": "V2FeCoP2", "space_group": "Pmc2_1", "property": "relaxed structure and formation energy", "method": {"name": "r²SCAN", "program": "dft", "known_error": "On magnetic metals in our tests, it missed measured formation enthalpies by 0.08 eV per atom and volumes by 2% on average. Its competing phases and elements may have used any of our builds. Put on one zero, their energies agreed within 0.13 meV per atom in nine of ten, but about one magnetic run in fifty ended in another state."}, "notes": ["A learned potential took the relaxation's first steps, and DFT finished it. No distortion of lower symmetry was looked for, except any that an order of spins or orbitals brings, so the crystal may be unstable against one.", "The hull is built from a list of measured and predicted phases of these elements, in the same method. Most of those were relaxed by a learned potential and then loosely by DFT, which in a few left the potential's cell as it was.", "In our tests the cohesive energies of 22 transition metals missed by 0.4 eV per atom on average, and a compound carries its elements' errors in proportion.", "A label such as V1 counts that element's sites, in the structure's order.", "Our list of phases has no other structure of this formula, so none was compared.", "r²SCAN puts the magnetic metals Cr, Fe and Co too low in energy beside many of their compounds, so one that has been made can seem unstable, most of all where that element is among its competing phases. In our tests, the formation energies of CoSb, Co₂P, Zr₂Co, HfCo₂, FeGe, FeSi and Cr₃Si lay about 0.1 to 0.2 eV per atom above measured ones, but those of Pt's alloys with Cr or Fe (CrPt₃, FePt, FePt₃ and Fe₃Pt) lay about as far below.", "r²SCAN can give a metal moments that are too large, or that the real one lacks, and can choose the wrong order."], "caution": "Some of these results are doubtful; see the notes after them.", "structure": {"cell": {"a": 3.492, "b": 6.631, "c": 5.846}, "sites": [["V", "2a", 0, 0.078, 0], ["V", "2b", 0.5, 0.4258, 0.0522], ["Fe", "2a", 0, 0.31, 0.3884], ["Co", "2b", 0.5, 0.1869, 0.6715], ["P", "2a", 0, 0.374, 0.7594], ["P", "2b", 0.5, 0.1276, 0.2961]], "relaxed_in": "r²SCAN", "before_relaxation": {"source": "a guess, made by putting other elements into another crystal's structure, and relaxing or resizing it with learned potentials", "space_group": "Pmc2_1", "cell": {"a": 3.493, "b": 6.615, "c": 5.818}, "sites": [["V", "2a", 0, 0.0757, 0], ["V", "2b", 0.5, 0.424, 0.0506], ["Fe", "2a", 0, 0.3106, 0.3881], ["Co", "2b", 0.5, 0.1866, 0.6706], ["P", "2a", 0, 0.3748, 0.759], ["P", "2b", 0.5, 0.1291, 0.294]]}}, "values": {"formation_energy_eV_per_atom": -0.771, "energy_above_hull_meV_per_atom": 2, "cohesive_energy_eV_per_atom": 5.02, "band_gap_eV": 0.0, "states_at_fermi_level_per_eV_per_atom": 0.29, "unenhanced_sommerfeld_coefficient_mJ_per_K2_per_mol_of_atoms": 0.68, "density_g_per_cm3": 6.83, "volume_Å3_per_atom": 11.28, "magnetic_order": "antiferromagnetic", "kind_of_order_is_decided_in_this_method": true, "net_moment_μB_per_formula_unit": 0.0, "dimensions_of_bonding": 3, "is_polar": true, "nearest_neighbours_Å": {"Fe–P": 2.19, "Co–P": 2.2, "V–P": 2.41}, "neighbours": {"V1": "5 P (1 at 2.41, 2 at 2.48 and 2 at 2.52 Å), 2 Fe at 2.65 and 2.74 Å, 4 Co (2 at 2.67 and 2 at 2.69 Å) and 4 V (2 at 2.91 and 2 at 3.10 Å) [1 more P at 3.36 Å]", "V2": "5 P (1 at 2.44, 2 at 2.47 and 2 at 2.51 Å), 4 Fe (2 at 2.65 and 2 at 2.74 Å), 2 Co at 2.66 and 2.73 Å and 4 V (2 at 2.91 and 2 at 3.08 Å) [1 more P at 3.32 Å]", "Fe": "4 P (2 at 2.19, 1 at 2.21 and 1 at 2.23 Å), 2 Co at 2.54 Å and 6 V (3 at 2.65 and 3 at 2.74 Å) [FeP₄ tetrahedron, angles 99 to 116°]", "Co": "4 P (2 at 2.20, 1 at 2.21 and 1 at 2.23 Å), 2 Fe at 2.54 Å and 6 V at 2.66 to 2.73 Å [CoP₄ tetrahedron, angles 99 to 117°]", "P1": "2 Co at 2.20 Å, 2 Fe at 2.21 and 2.23 Å and 5 V (1 at 2.41, 2 at 2.47 and 2 at 2.51 Å)", "P2": "2 Fe at 2.19 Å, 2 Co at 2.21 and 2.23 Å and 5 V (1 at 2.44, 2 at 2.48 and 2 at 2.52 Å)"}, "shortest_distances_of_other_pairs_Å": {"Fe–Fe": 3.49, "Co–Co": 3.49}, "lowest_mixture_of_other_formulas": [{"formula": "VCoP", "space_group": "Pnma", "share_of_atoms": 0.5, "formation_energy_eV_per_atom": -0.838, "structure_is_from": "the Materials Project"}, {"formula": "VFeP", "space_group": "Pnma", "share_of_atoms": 0.5, "formation_energy_eV_per_atom": -0.708, "structure_is_from": "the Materials Project"}], "energy_above_that_mixture_meV_per_atom": 2}, "notes_on_the_results": {"notes": ["The states at the Fermi level are averaged over about 0.1 eV. Its bands overlap so little that this average may be what gives it most of them, so they and the Sommerfeld coefficient are only rough.", "Through its 5 P, V1 shares edges with 6 V, 2 Fe and 4 Co, and corners with 8 V (V–P–V 135 to 138°), 6 Fe and 2 Co. Through its 5 P, V2 shares edges with 6 V, 4 Fe and 2 Co, and corners with 8 V (V–P–V 135 to 139°), 2 Fe and 6 Co. Through its 4 P, Fe shares edges with 6 V and 2 Co, and corners with 8 V, 4 Fe (Fe–P–Fe 106 to 121°) and 4 Co. Through its 4 P, Co shares edges with 6 V and 2 Fe, and corners with 8 V, 4 Fe and 4 Co (Co–P–Co 105 to 119°).", "The formation energy is relative to bcc V, ferromagnetic bcc Fe, ferromagnetic fcc Co (lower in r²SCAN than its usual form) and black P (measured enthalpies usually start from red P or else from white P, which lies higher).", "The relaxed crystal is itself among the listed phases, one built by analogy with a form of Mn₂FeCoP₂.", "It has no gap, as the valence and conduction bands overlap, by at least 0.06 eV."]}, "run_times": {"relaxation_and_ground_state": ["The learned potential PET-OMat, first guess at the structure, which DFT may not use (12 atoms): 13 s on 4 vCPUs (Intel Xeon).", "r²SCAN single point, 8 runs (12 atoms): from 17 s (240 k-points, light settings) to 42 s (240 k-points, spin-polarised, light settings) on 4 vCPUs (AMD EPYC), summing to 4.1 min.", "r²SCAN single point, 22 runs (spin-polarised): from 14 s (12 atoms, 240 k-points, light settings) to 79 s (24 atoms, 336 k-points) on 16 vCPUs (AMD EPYC), summing to 10 min.", "r²SCAN relaxation, 6 runs (spin-polarised): from 28 s (12 atoms, 280 k-points, 6 steps) to 82 s (24 atoms, 160 k-points, 6 steps) on 16 vCPUs (AMD EPYC), summing to 4.6 min.", "r²SCAN single point, 2 runs (12 atoms, spin-polarised, light settings): 3.1 min (224 k-points) and 3.6 min (240 k-points) on 16 vCPUs (AMD EPYC).", "r²SCAN single point, with its SCF unconverged (12 atoms, 240 k-points, spin-polarised, light settings): 9.4 min on 4 vCPUs (AMD EPYC).", "r²SCAN single point with band energies, 3 runs (24 atoms, 336 k-points, spin-polarised): from 74 s (bands at 30 k-points) to 2.3 min (bands at 166 k-points) on 16 vCPUs (AMD EPYC), summing to 5.0 min.", "Together these used 8.0 vCPU-hours."]}}